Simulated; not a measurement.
{"material": "amorphous Hf₄₆Al₃₈Si₁₆ oxide", "family": "amorphous high-κ oxides", "design": {"base": "Hf", "second": "Al", "second_percent": 38, "third": "Si", "third_percent": 16, "fourth": null, "fourth_percent": 0, "nitrogen": 0}, "nominal_atomic_percent": {"Al": 13.52, "Hf": 16.37, "O": 64.41, "Si": 5.69}, "method": "One cell of this glass, which learned potentials quenched from the melt and DFT then relaxed. One cell's values scatter about the glass's. Springs kept the hot anions from pairing. So fast a quench leaves more disorder than a real glass has, and the composition may really crystallise or unmix. VASP then calculated the cells in r²SCAN+rVV10 at one k-point, without spin. A cell counts as relaxed if no force is over 0.15 eV/Å. A learned potential proposes how the ions follow a strain or a field, and directions in which it slides are pinned. That can leave one cell's modulus a fifth too high. The moduli are Voigt's averages, an upper bound. Neighbours are counted within 1.32 times the cation's usual distance to its three nearest anions, and their means are over the cations. The mean bond length averages each kind of bond's median. The formation energy is from the elements' crystals and molecules, whose runs had their own cutoff and k-meshes, with no correction. The electrons' responses are plain r²SCAN's. The spectrum is of independent electrons on a finer mesh, with the empty bands raised by HSE06's shift. Tauc's line is fitted where α is 30,000 to 200,000 per cm, and no gap is given where it ends well below the cells' lowest transitions. The index is at 633 nm, from ε∞ in a finite field, with that spectrum's dispersion.", "check_against_measurements": {"summary": "Against measurements on dense films and bulk glasses of oxides and oxynitrides, this method's mean error, and its root-mean-square error in a change, were: density 1% low and 5% (45 cases); Young's modulus 18% low and 21% (29 cases); index 1% high and 3% (34 cases); dielectric constant κ 3% low and 37% (76 cases); Tauc gap 13% low and 23% (31 cases, and 1 with no value). Over amorphous materials of all sorts, they were 1% high and 2% for 50 bond lengths, and 1% high and 13% for 53 coordination numbers. No formation energy or thermal conductivity was compared.", "properties": {"density": {"bar": "met", "least_change_taken_as_resolved": "12%"}, "Young's modulus": {"bar": "missed, with an error in a change of 21% (23% among films), against a bar of 11% and 64% for predicting no change", "least_change_taken_as_resolved": "26%"}, "refractive index": {"bar": "missed, with an error in a change of 4.1% among films, against a bar of 3.5% and 19% for predicting no change", "least_change_taken_as_resolved": "7%"}, "dielectric constant κ": {"bar": "missed, with an error in a change of 37% (45% among films), against a bar of 15% and 90% for predicting no change", "least_change_taken_as_resolved": "57%"}, "Tauc gap": {"bar": "missed, with an error in a change of 23%, against a bar of 9% and 39% for predicting no change", "least_change_taken_as_resolved": "26%"}, "mean bond length": {"bar": "missed, with an error in a change of 2.7% among films, against a bar of 2% and 22% for predicting no change", "least_change_taken_as_resolved": "4%"}, "mean coordination number": {"bar": "missed, with an error in a change of 13% (15% among films), against a bar of 10% and 69% for predicting no change", "least_change_taken_as_resolved": "17%"}}}, "atoms_in_the_cell": {"Al": 14, "Hf": 17, "O": 67, "Si": 6}, "density_g_per_cm3": 6.104, "youngs_modulus_gpa": 116.524, "mean_coordination": 5.216, "mean_bond_length_angstrom": 1.947, "formation_energy_ev_per_atom": -3.375, "static_dielectric_constant": 11.553, "refractive_index": 1.852, "tauc_gap_ev": 5.758, "bulk_modulus_gpa": 87.399, "shear_modulus_gpa": 45.596, "electronic_dielectric_constant": 3.352, "hse06_gap_between_levels_at_gamma_ev": 5.502, "failures": [], "structure_from_the_learned_potential": {"cubic_cell_side_angstrom": 10.892, "positions_angstrom": {"Al": [[3.985, 10.856, 0.371], [2.893, 2.349, 3.406], [5.56, 4.276, 10.804], [10.525, 4.328, 9.222], [5.988, 1.755, 9.978], [9.508, 10.069, 7.476], [4.86, 6.01, 4.2], [10.041, 0.791, 1.628], [4.246, 0.59, 6.087], [1.505, 2.451, 0.371], [9.257, 2.725, 6.89], [1.385, 0.144, 5.193], [7.426, 4.424, 7.273], [0.29, 10.77, 9.711]], "Hf": [[6.93, 0.691, 7.264], [3.61, 2.629, 8.741], [2.425, 5.333, 0.239], [2.809, 8.454, 6.161], [7.567, 9.221, 9.719], [2.534, 7.626, 3.134], [0.068, 3.506, 3.771], [10.719, 7.688, 9.64], [10.171, 8.879, 4.632], [2.424, 4.92, 5.862], [5.709, 3.093, 4.539], [6.161, 9.006, 4.635], [8.643, 1.043, 4.375], [7.775, 5.637, 4.123], [9.951, 6.735, 2.27], [10.426, 6.279, 6.511], [6.008, 6.945, 1.313]], "O": [[10.835, 1.183, 0.023], [4.459, 5.525, 0.45], [10.187, 8.572, 6.718], [1.537, 6.826, 6.636], [6.986, 0.453, 9.416], [9.928, 2.031, 2.837], [2.77, 10.575, 6.304], [8.929, 4.572, 9.82], [5.234, 0.419, 1.542], [6.2, 8.141, 10.671], [6.832, 2.067, 3.074], [6.194, 2.701, 0.617], [4.124, 1.777, 4.8], [8.589, 7.272, 9.589], [0.445, 7.419, 3.505], [2.065, 3.57, 4.366], [4.865, 1.561, 7.445], [2.204, 7.028, 10.008], [6.294, 7.009, 4.846], [6.604, 8.981, 2.586], [4.162, 8.877, 4.668], [9.758, 9.591, 9.337], [3.335, 8.497, 8.095], [1.301, 9.298, 9.751], [4.399, 4.575, 5.229], [6.946, 1.678, 5.43], [5.458, 3.384, 9.293], [8.949, 0.804, 6.751], [2.422, 0.696, 0.931], [1.377, 9.155, 4.871], [2.682, 3.958, 7.584], [2.088, 0.686, 3.578], [9.187, 4.685, 7.006], [10.843, 6.003, 8.576], [8.081, 9.886, 4.742], [6.887, 5.468, 0.053], [9.15, 6.922, 4.976], [8.393, 9.528, 0.566], [7.748, 9.649, 7.707], [7.656, 2.734, 7.736], [1.86, 1.527, 8.959], [10.667, 6.944, 0.489], [4.392, 1.065, 9.988], [10.656, 2.847, 8.069], [6.048, 4.903, 3.273], [7.838, 6.6, 2.258], [9.62, 2.723, 5.155], [9.64, 4.919, 3.139], [0.263, 10.408, 2.012], [1.493, 2.885, 2.115], [6.93, 5.663, 8.35], [7.044, 4.381, 5.556], [10.49, 10.883, 4.784], [9.275, 8.618, 2.768], [2.036, 6.043, 1.983], [3.776, 9.261, 10.614], [3.194, 6.647, 4.852], [4.516, 7.025, 2.69], [3.066, 3.343, 10.665], [0.121, 0.187, 7.96], [4.426, 2.769, 2.575], [2.665, 9.345, 2.188], [5.661, 10.385, 6.108], [0.745, 4.048, 10.564], [0.393, 4.926, 5.374], [1.227, 1.7, 6.151], [8.502, 0.186, 2.394]], "Si": [[2.806, 8.531, 9.609], [0.841, 1.638, 7.683], [1.826, 10.703, 2.194], [8.076, 9.526, 2.133], [7.876, 5.766, 9.654], [5.668, 1.892, 1.966]]}}, "structure_relaxed_by_dft": {"cubic_cell_side_angstrom": 10.817, "positions_angstrom": {"Al": [[4.046, 0.033, 0.266], [2.875, 2.349, 3.285], [5.211, 4.232, 10.741], [10.422, 4.251, 9.204], [6.097, 1.865, 9.782], [9.491, 9.973, 7.47], [4.818, 5.962, 4.183], [9.935, 0.815, 1.57], [4.229, 0.551, 5.995], [1.624, 2.402, 0.221], [9.193, 2.698, 6.85], [1.384, 0.167, 5.157], [7.33, 4.373, 7.263], [0.146, 10.568, 9.795]], "Hf": [[6.928, 0.622, 7.172], [3.694, 2.688, 8.565], [2.322, 5.314, 0.36], [2.776, 8.39, 6.162], [7.481, 9.112, 9.629], [2.517, 7.643, 3.199], [0.082, 3.486, 3.732], [10.651, 7.526, 9.638], [10.085, 8.815, 4.6], [2.387, 4.903, 5.792], [5.651, 3.044, 4.49], [6.093, 8.921, 4.581], [8.605, 1.047, 4.304], [7.713, 5.561, 4.114], [9.858, 6.671, 2.269], [10.317, 6.223, 6.474], [5.921, 6.885, 1.314]], "O": [[10.676, 1.19, 10.793], [4.332, 5.651, 0.505], [10.154, 8.506, 6.679], [1.482, 6.776, 6.584], [6.991, 0.441, 9.321], [9.879, 2.039, 2.781], [2.752, 10.502, 6.29], [8.83, 4.481, 9.819], [5.257, 0.423, 1.485], [6.118, 8.08, 10.588], [6.835, 2.127, 3.007], [6.148, 2.729, 0.538], [4.107, 1.686, 4.669], [8.533, 7.161, 9.69], [0.412, 7.37, 3.525], [2.043, 3.469, 4.352], [4.875, 1.622, 7.267], [2.167, 6.957, 9.987], [6.238, 6.949, 4.849], [6.537, 8.916, 2.55], [4.088, 8.861, 4.604], [9.657, 9.414, 9.285], [3.273, 8.421, 8.083], [1.246, 9.179, 9.8], [4.322, 4.503, 5.137], [6.923, 1.617, 5.36], [5.486, 3.484, 9.126], [8.955, 0.778, 6.746], [2.452, 0.722, 0.839], [1.39, 9.104, 4.82], [2.703, 4.045, 7.527], [2.024, 0.711, 3.49], [9.091, 4.616, 6.948], [10.744, 5.898, 8.524], [8.02, 9.808, 4.693], [6.689, 5.38, 0.059], [9.046, 6.888, 4.957], [8.315, 9.496, 0.53], [7.725, 9.524, 7.619], [7.582, 2.671, 7.71], [1.889, 1.744, 9.042], [10.698, 6.656, 0.518], [4.473, 1.139, 9.819], [10.54, 2.813, 8.073], [5.991, 4.872, 3.248], [7.768, 6.542, 2.255], [9.567, 2.707, 5.115], [9.549, 4.875, 3.131], [0.261, 10.337, 1.864], [1.574, 2.912, 1.983], [6.921, 5.688, 8.282], [6.938, 4.314, 5.55], [10.431, 0.006, 4.709], [9.219, 8.573, 2.712], [2.03, 5.98, 2.144], [3.762, 9.245, 10.537], [3.214, 6.633, 4.913], [4.475, 7.014, 2.731], [3.306, 3.474, 10.581], [0.178, 0.169, 8.074], [4.425, 2.78, 2.496], [2.634, 9.284, 2.13], [5.608, 10.25, 6.096], [0.833, 3.971, 10.427], [0.361, 4.876, 5.325], [1.22, 1.658, 6.229], [8.417, 0.202, 2.362]], "Si": [[2.761, 8.457, 9.601], [0.846, 1.631, 7.773], [1.807, 10.643, 2.101], [8.001, 9.467, 2.094], [7.758, 5.677, 9.667], [5.688, 1.915, 1.893]]}}, "run_times": ["melt and quench on the learned potential PET-MAD-S 1.6 (with VASP's single points, to correct its pressure), 6 runs (101 to 104 atoms): 2,910 to 8,757 s each on 4 vCPUs (AMD EPYC, Intel Xeon).", "r²SCAN+rVV10 relaxation in VASP, 6 runs (101 to 104 atoms): 232 to 738 s each on 16 vCPUs (AMD EPYC, Intel Xeon).", "r²SCAN response to a field in VASP, 4 runs (104 atoms): 679 to 1,542 s each on 16 vCPUs (AMD EPYC, Intel Xeon).", "r²SCAN+rVV10 force constants in VASP, 4 runs (104 atoms): 521 to 804 s each on 16 vCPUs (AMD EPYC, Intel Xeon).", "r²SCAN+rVV10 elastic constants in VASP, 6 runs (101 to 104 atoms): 720 to 1,093 s each on 16 vCPUs (AMD EPYC, Intel Xeon).", "HSE06 levels in VASP, 4 runs (104 atoms): 199 to 289 s each on 16 vCPUs (AMD EPYC).", "r²SCAN optical spectrum in VASP, 4 runs (104 atoms): 376 to 650 s each on 16 vCPUs (AMD EPYC, Intel Xeon)."]}